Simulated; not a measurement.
{"formula": "Sc2O3", "space_group": "Ia-3", "property": "the gap and the moments in HISS, a hybrid with two range separations", "method": {"name": "a middle-range hybrid, starting from the crystal as relaxed in r²SCAN", "program": "dft", "run_in": "HISS", "in_general": "HISS has exact exchange only at middle range (Lucero et al., 2012). Spin–orbit coupling and zero-point motion are left out. Allowing for those, in our tests it usually beat HSE06 in main-group semiconductors above 1.5 eV (tetrahedral ones mostly within 0.3), copper and silver halides, and wide-gap ionic crystals, though there it stays too narrow. Narrower gaps were too wide, and transition-metal oxides' by up to 3 eV. The DFT code gives the levels and the moments, and our own scripts find the band edges among them.", "caveats": ["The authors of HISS fitted its three parameters partly to the band gaps of a small set of solids, and this crystal may have been among them."]}, "notes": ["The DFT code calculated the crystal as relaxed in r²SCAN, with no atom moved, in HISS, which has exact exchange only at middle range, on PBE: at most 36%, where two electrons are 0.8 Å apart, and none where they meet or are far apart."], "structure": {"cell": {"a": 9.836}, "sites": [["Sc", "8a", 0, 0, 0], ["Sc", "24d", 0.2859, 0, 0.25], ["O", "48e", 0.0955, 0.1415, 0.6311]], "relaxed_in": "r²SCAN", "starting_structure": "a measured one from the Crystallography Open Database"}, "values": {"band_gap_by_HISS_in_eV": 6.62, "excess_of_the_least_direct_gap_over_the_band_gap_by_HISS_in_eV": 0}, "notes_on_the_results": {"notes": ["Band gap (HISS): 6.62 eV, direct, at Γ. r²SCAN's own gap is 4.44 eV, and direct."]}, "run_times": {"this_calculation": ["HISS single point with band energies (40 atoms, 3×3×3 k-mesh, bands at 3 k-points): 4.0 min on 16 vCPUs (Intel Xeon)."]}}